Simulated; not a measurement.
{"formula": "Ce4O4I3Cl", "space_group": "P4mm", "property": "band gap", "method": {"name": "HSE06, without phonons or spin–orbit coupling", "program": "dft", "known_error": "We have no test on such magnets, and in our tests on 44 magnetic insulators of 3d metals HSE06 missed the measured gap by 0.7 eV on average."}, "notes": ["The least direct gap is taken within one spin.", "Whether the gap is direct is judged in the zone of the magnetic cell, which is twice as large as the crystal's primitive cell and folds its bands.", "Spin–orbit coupling, which is left out, may narrow this gap.", "In our tests on 207 iodides, it took 0.2 eV off the gap in the median, and up to 0.5.", "HSE06 with spin–orbit coupling isn't set up here for magnets.", "The remaining notes are on the crystal's structure and ground state.", "r²SCAN leaves the 4f electron of trivalent Ce at the Fermi level, which can make an insulator a metal. A partly filled 4f shell has several states in r²SCAN, and a calculation can end in one that is up to 0.1 eV per atom above the lowest.", "r²SCAN+rVV10 can choose the wrong magnetic order, or give one to a crystal that really has none."], "caution": "The crystal's structure or ground state is in some doubt; see the notes after the results.", "structure": {"cell": {"a": 4.091, "c": 17.083}, "sites": [["Ce", "1a", 0, 0, 0], ["Ce", "1a", 0, 0, 0.4647], ["Ce", "1b", 0.5, 0.5, 0.1376], ["Ce", "1b", 0.5, 0.5, 0.6029], ["O", "2c", 0.5, 0, 0.0699], ["O", "2c", 0.5, 0, 0.535], ["I", "1a", 0, 0, 0.2472], ["I", "1a", 0, 0, 0.7132], ["I", "1b", 0.5, 0.5, 0.8928], ["Cl", "1b", 0.5, 0.5, 0.3888]], "relaxed_in": "r²SCAN+rVV10", "starting_structure": "a calculated one, made by putting other elements into a structure from the Materials Project or the Crystallography Open Database and relaxing it with the learned potential PET-OMat"}, "values": {"band_gap_eV": 2.84, "gap_type": "between opposite spins", "least_direct_gap_eV": 2.88, "band_gap_with_spin_orbit_eV": null}, "ground_state": {"method": "r²SCAN+rVV10", "program": "dft", "energy_above_hull_meV_per_atom": 22, "band_gap_eV": 0.08, "magnetic_order": "ferrimagnetic"}, "notes_on_the_results": {"notes": ["The valence top is in the spin of the negative moments, and the conduction bottom in the other.", "The remaining notes are on the crystal's structure and ground state.", "In its magnetic order, a distortion shifts atoms by up to 0.02 Å, which is averaged out in the structure that is given."]}, "run_times": {"this_property": ["HSE06 single point with band energies, with its SCF unconverged, 2 runs (24 atoms, 18 k-points, bands at 6 k-points, spin-polarised): 3.5 to 6.4 min each on 32 vCPUs (Intel Xeon).", "PBEsol+U single point, with its SCF unconverged, 2 runs (24 atoms, 6 k-points, spin-polarised): 3.4 to 5.9 min each on 4 vCPUs (AMD EPYC).", "PBEsol+U single point, 2 runs (24 atoms, 6 k-points, spin-polarised): 79 s to 11 min each on 4 vCPUs.", "PBEsol+U search for the lowest filling of the orbitals (24 atoms, 6 k-points, spin-polarised, light settings): 6.1 min on 4 vCPUs (Intel Xeon).", "HSE06 single point with band energies (24 atoms, 18 k-points, bands at 6 k-points, spin-polarised): 14 min on 32 vCPUs (Intel Xeon).", "Together these used 15 vCPU-hours."]}}